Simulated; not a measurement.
{"formula": "Sr2SnO4", "space_group": "I4/mmm", "property": "vacancy", "of": {"defect": "Sn vacancy", "charge": 0}, "method": {"name": "r²SCAN supercell, relaxed in a fixed cell", "program": "dft", "known_error": "In 25 pure metals the vacancy's energy was 0.3 eV from the measured one on average and up to 1.1 eV off, and five vacancies other than O's in compounds with a gap were 0.2 to 1.1 eV too low; no alloy or metallic compound was checked, and of magnetic compounds only two oxides, whose O vacancies were 0.3 and 0.9 eV too high."}, "notes": ["Those differ slightly, which adds to the error of any difference between the runs, and can by itself fail a check.", "It is in a supercell of 63 atoms that repeats every 10.7 Å.", "In the compound the chemical potential of Sn is at most its element's, and wherever it is lower, the vacancy costs less by as much.", "Only the neutral defect was calculated, though in a crystal with a gap a charged one may cost less.", "The values leave out spin–orbit coupling.", "The remaining notes are on the crystal's structure and ground state.", "The gap in r²SCAN is typically 20 to 30% too narrow, by our tests."], "caution": "Some of these results are doubtful; see the notes after them.", "structure": {"cell": {"a": 4.057, "c": 12.622}, "sites": [["Sr", "4e", 0, 0, 0.3537], ["Sn", "2a", 0, 0, 0], ["O", "4c", 0, 0.5, 0], ["O", "4e", 0, 0, 0.1633]], "relaxed_in": "r²SCAN", "starting_structure": "a calculated one from the Materials Project"}, "values": {"formation_energy_with_its_atom_put_in_its_element_eV": 10.0, "the_same_with_no_atom_moved_eV": 12.21, "element_as": "grey Sn (space group Fd-3m)", "change_of_net_moment_muB": 2.0}, "ground_state": {"method": "r²SCAN", "program": "dft", "energy_above_hull_meV_per_atom": 6, "magnetic_order": "none"}, "notes_on_the_results": {"notes": ["Relaxing moves the nearest atoms: 6 O by between 0.14 Å inwards and 0.14 Å outwards. That counts only the distance from the site, and the whole move is up to 1.05 Å. The distances that shorten by 0.4 Å or more, to under 3.6 Å, are 1 O–O from 2.89 to 1.33 Å, 2 O–O from 3.61 to 3.20 Å and 3 O–O from 4.06 to 3.44 Å. One further O atom moves by 0.7 Å.", "The crystal's gap in r²SCAN is 3.58 eV, and the vacancy leaves 1.0 empty states in it, about 0.5 eV above the valence band, and 1.0 empty states in it, about 1.2 eV above the valence band.", "Many real oxides, nitrides and halides trap a hole on one or two anions beside a cation's vacancy, and a functional without exact exchange tends to spread it. So such a vacancy's empty levels may lie much deeper in the gap, and nothing here shows that it is a shallow acceptor.", "A learned potential (PET-OMat) gave DFT its first guess. It also pushed the atoms around this vacancy to look for other minima, and the lowest that it reached in that way led DFT to the form that counts. Such a search can miss a still lower one. Four further starting structures for DFT had a new bond or two between the vacancy's anions. Those gave no clearly lower form. Also relaxed: the same site from a starting structure with bonded anions, 0.58 eV higher (its largest move is O's 1.49 Å, its shortest new contact is O–O at 1.50 Å and its highest filled level lies about 0.7 eV above the valence band); the same site from a starting structure with bonded anions, 0.92 eV higher (its largest move is O's 0.77 Å, its shortest new contact is O–O at 1.34 Å and its highest filled level lies about 0.6 eV above the valence band); the same site from the undistorted crystal, 1.34 eV higher (its largest move is Sr's 0.17 Å); the same site from a starting structure with bonded anions, 2.85 eV higher.", "The remaining notes are on the crystal's structure and ground state.", "The crystal lies 6 meV per atom above another structure of this formula, one from the Materials Project in space group P4_2/ncm."]}, "run_times": {"this_property": ["The learned potential PET-OMat, relaxations of a supercell with a vacancy (62 atoms, 1 defect position): 65 s on 16 vCPUs (Intel Xeon).", "r²SCAN relaxation in a fixed cell, 9 runs (2×2×2 k-mesh): from 18 s (62 atoms, 6 steps) to 73 s (62 atoms, 14 steps) on 16 vCPUs (AMD EPYC), summing to 6.3 min.", "r²SCAN single point, 18 runs (62 atoms, spin-polarised): from 20 s (2×2×2 k-mesh) to 85 s (3×3×3 k-mesh) on 16 vCPUs (AMD EPYC), summing to 12 min.", "r²SCAN single point, 2 runs (7 atoms): 6 s (72 k-points) and 6 s (243 k-points) on 4 vCPUs (AMD EPYC).", "r²SCAN relaxation in a fixed cell, 2 runs (62 atoms, 2×2×2 k-mesh, spin-polarised): 8.7 min (14 steps) and 10 min (13 steps) on 16 vCPUs (AMD EPYC).", "Together these used 10 vCPU-hours.", "Its runs, timed or not, include those on the perfect crystal, but not any shared ones behind its element's energy."]}}